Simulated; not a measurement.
{"material": "amorphous Ni₆₉Nb₂₄W₇", "family": "amorphous metals", "design": {"base": "Ni", "second": "W", "second_percent": 7, "third": "Nb", "third_percent": 24, "fourth": null, "fourth_percent": 0}, "nominal_atomic_percent": {"Nb": 24.0, "Ni": 69.0, "W": 7.0}, "method": "One cell of this glass, which learned potentials quenched from the melt and DFT then relaxed. One cell's values scatter about the glass's. So fast a quench leaves more disorder than a real glass has, and the composition may really crystallise or unmix. VASP then calculated the cells in r²SCAN at one k-point, without spin. A cell counts as relaxed if no force is over 0.15 eV/Å. For the moduli, our DFT code relaxed the atoms of this cell further, to a tolerance of 0.01 eV/Å, in r²SCAN at one k-point, at VASP's volume and with spin treated as in VASP. No atom moved by more than 0.06 Å. Our DFT code then relaxed the atoms again under each of six strains, at ±1%. A cell gives no moduli if an atom then moves by over 0.15 Å. One k-point is coarse for a metal, so a finer mesh could move the moduli either way. The moduli are Voigt's averages, an upper bound. Neighbours are counted within the mean of their solid-angle shells, and their means are over the atoms. The mean bond length averages each kind of bond's median. The formation energy is from the elements' crystals and molecules, whose runs had their own cutoff and k-meshes, with no correction.", "check_against_measurements": {"summary": "Against measurements on amorphous metals, this method's mean error, and its root-mean-square error in a change, were: density 3% high and 9% (31 cases); Young's modulus 9% low and 17% (58 cases, and 2 with no value). Over amorphous materials of all sorts, they were 1% high and 2% for 50 bond lengths, and 1% high and 13% for 53 coordination numbers. No formation energy or thermal conductivity was compared. Magnetisations were compared almost only for alloys rich in Fe, Co and Ni. The spins start parallel, so a dilute alloy can keep a moment here and really be no ferromagnet, as Co₄₅Y₅₅ did, with 0.12 T. Moduli for which DFT relaxed the atoms under strain, as here, weren't compared with measurements. In those that were, a learned potential proposed how the atoms shift, which relaxes them less fully, and so gives stiffer values. So this record's method is probably further below measured moduli, on average, than that comparison shows.", "properties": {"density": {"bar": "missed, with an error in a change of 9%, against a bar of 5.5% and 80% for predicting no change", "least_change_taken_as_resolved": "10%"}, "Young's modulus": {"bar": "unchecked", "least_change_taken_as_resolved": "22%"}}}, "atoms_in_the_cell": {"Nb": 24, "Ni": 69, "W": 7}, "density_g_per_cm3": 9.909, "youngs_modulus_gpa": 125.866, "mean_coordination": 11.98, "mean_bond_length_angstrom": 2.605, "formation_energy_ev_per_atom": -0.054, "bulk_modulus_gpa": 219.238, "shear_modulus_gpa": 44.814, "failures": [], "structure_from_the_learned_potential": {"cubic_cell_side_angstrom": 10.818, "positions_angstrom": {"Nb": [[3.575, 0.277, 0.411], [3.995, 3.206, 10.354], [7.415, 8.788, 8.783], [6.561, 9.151, 3.595], [4.551, 6.082, 0.685], [8.21, 3.742, 2.371], [2.129, 4.777, 1.625], [7.683, 0.286, 5.358], [10.341, 6.312, 1.538], [9.715, 10.696, 9.865], [6.8, 4.196, 10.248], [3.947, 7.344, 8.622], [10.026, 1.738, 7.374], [0.182, 8.354, 3.775], [1.168, 8.788, 10.539], [1.93, 6.313, 6.087], [1.21, 2.607, 3.515], [6.565, 8.372, 0.749], [6.527, 4.455, 6.657], [6.655, 0.767, 10.218], [5.293, 1.384, 3.488], [9.584, 4.317, 10.001], [3.44, 3.11, 7.201], [4.152, 5.823, 3.716]], "Ni": [[0.807, 3.459, 8.03], [8.802, 8.564, 4.939], [8.322, 2.205, 0.483], [0.233, 3.8, 5.765], [8.31, 2.252, 9.007], [1.279, 1.631, 6.164], [6.705, 6.823, 5.172], [5.699, 4.394, 1.925], [6.194, 6.69, 9.805], [3.178, 0.38, 6.957], [10.368, 4.45, 3.516], [2.746, 0.968, 2.636], [2.562, 4.141, 4.902], [5.935, 2.67, 8.461], [9.982, 8.296, 8.638], [0.962, 0.334, 0.679], [2.108, 9.542, 2.118], [3.717, 3.173, 2.569], [5.422, 1.817, 6.298], [3.345, 1.782, 4.94], [6.861, 8.953, 6.333], [1.261, 4.295, 10.181], [3.542, 8.486, 0.235], [2.929, 9.751, 8.961], [10.759, 5.869, 7.748], [4.847, 9.442, 7.538], [10.384, 6.034, 5.369], [4.444, 8.02, 2.373], [1.353, 5.97, 3.681], [2.33, 6.418, 10.377], [10.818, 6.53, 9.993], [10.458, 10.56, 5.404], [0.027, 8.19, 6.362], [10.447, 9.414, 1.52], [5.089, 10.52, 5.439], [4.838, 3.649, 4.861], [4.89, 4.935, 8.675], [2.621, 8.045, 4.071], [7.576, 1.206, 2.618], [2.141, 7.232, 1.825], [1.475, 7.627, 8.332], [8.588, 8.185, 2.31], [10.636, 2.15, 10.241], [6.656, 4.842, 4.023], [6.104, 6.9, 7.441], [5.215, 9.601, 9.85], [8.207, 10.315, 1.054], [7.76, 2.333, 6.754], [7.848, 6.0, 0.917], [1.986, 2.412, 0.795], [5.729, 10.566, 1.546], [8.991, 9.979, 7.253], [2.569, 8.743, 6.555], [7.077, 2.649, 4.531], [4.253, 5.611, 6.39], [6.404, 6.764, 2.701], [9.068, 10.353, 3.348], [9.952, 1.408, 1.87], [4.086, 9.995, 3.38], [9.072, 8.162, 10.793], [8.953, 4.316, 7.617], [2.494, 5.252, 8.305], [4.399, 0.952, 8.881], [0.514, 0.134, 3.19], [10.693, 3.616, 1.339], [8.448, 6.338, 9.153], [5.765, 2.211, 1.104], [8.708, 4.271, 5.249], [6.667, 0.284, 7.753]], "W": [[2.16, 10.449, 4.827], [1.818, 1.372, 9.088], [9.613, 1.903, 4.401], [8.63, 6.962, 6.811], [0.751, 10.167, 7.701], [4.641, 8.061, 5.448], [8.644, 6.301, 3.73]]}}, "structure_relaxed_by_dft": {"cubic_cell_side_angstrom": 10.824, "positions_angstrom": {"Nb": [[3.561, 0.295, 0.366], [3.918, 3.178, 10.303], [7.426, 8.806, 8.771], [6.58, 9.21, 3.578], [4.504, 5.983, 0.69], [8.269, 3.77, 2.387], [2.046, 4.761, 1.765], [7.683, 0.331, 5.335], [10.308, 6.292, 1.527], [9.703, 10.703, 9.829], [6.758, 4.196, 10.283], [3.938, 7.356, 8.633], [10.008, 1.745, 7.361], [0.172, 8.359, 3.736], [1.194, 8.827, 10.537], [1.961, 6.287, 6.125], [1.2, 2.537, 3.588], [6.551, 8.326, 0.755], [6.577, 4.53, 6.661], [6.617, 0.848, 10.229], [5.303, 1.375, 3.483], [9.554, 4.345, 10.024], [3.422, 3.125, 7.16], [4.205, 5.874, 3.747]], "Ni": [[0.846, 3.452, 8.096], [8.8, 8.591, 4.936], [8.343, 2.215, 0.49], [0.275, 3.737, 5.775], [8.286, 2.276, 9.017], [1.294, 1.579, 6.23], [6.722, 6.909, 5.151], [5.757, 4.383, 1.975], [6.177, 6.704, 9.845], [3.194, 0.36, 6.956], [10.453, 4.436, 3.491], [2.751, 0.979, 2.604], [2.587, 4.179, 4.807], [5.924, 2.715, 8.446], [9.977, 8.281, 8.596], [0.945, 0.368, 0.659], [2.101, 9.523, 2.106], [3.728, 3.216, 2.523], [5.434, 1.789, 6.326], [3.346, 1.76, 4.94], [6.879, 8.998, 6.326], [1.182, 4.388, 10.252], [3.599, 8.472, 0.218], [2.966, 9.753, 8.987], [10.805, 5.872, 7.814], [4.912, 9.47, 7.569], [10.42, 5.945, 5.433], [4.468, 8.042, 2.361], [1.297, 6.061, 3.729], [2.302, 6.438, 10.417], [10.759, 6.605, 10.013], [10.478, 10.553, 5.387], [0.043, 8.197, 6.328], [10.415, 9.416, 1.458], [5.077, 10.513, 5.422], [4.854, 3.653, 4.884], [4.889, 4.943, 8.71], [2.65, 8.041, 4.104], [7.556, 1.184, 2.585], [2.215, 7.199, 1.871], [1.47, 7.628, 8.353], [8.596, 8.174, 2.316], [10.625, 2.149, 10.18], [6.693, 4.88, 4.063], [6.111, 6.936, 7.45], [5.269, 9.617, 9.857], [8.168, 10.277, 1.016], [7.766, 2.384, 6.744], [7.846, 5.97, 0.923], [1.961, 2.439, 0.79], [5.69, 10.537, 1.518], [9.026, 10.017, 7.253], [2.577, 8.725, 6.586], [7.055, 2.656, 4.509], [4.242, 5.577, 6.443], [6.43, 6.77, 2.698], [9.061, 10.352, 3.324], [9.955, 1.363, 1.867], [4.058, 10.018, 3.359], [9.034, 8.16, 10.763], [9.053, 4.334, 7.574], [2.494, 5.239, 8.369], [4.403, 0.958, 8.857], [0.526, 0.086, 3.156], [10.668, 3.543, 1.32], [8.375, 6.314, 9.09], [5.67, 2.244, 1.098], [8.747, 4.212, 5.219], [6.799, 0.321, 7.814]], "W": [[2.14, 10.408, 4.857], [1.808, 1.352, 9.054], [9.604, 1.864, 4.389], [8.657, 6.971, 6.779], [0.77, 10.153, 7.722], [4.649, 8.072, 5.502], [8.685, 6.299, 3.784]]}}, "run_times": ["tight r²SCAN relaxation in our DFT code, 6 runs (100 atoms): 27 to 52 s each on 16 vCPUs (AMD EPYC).", "r²SCAN relaxations in our DFT code at a strain of each sign, 28 runs (100 atoms): 53 to 244 s each on 16 vCPUs (AMD EPYC)."]}